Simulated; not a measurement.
{"formula": "Sr3YbMn2O8", "space_group": "Amm2", "property": "band gap", "method": {"name": "HSE06, without phonons or spin–orbit coupling", "program": "dft"}, "notes": ["HSE06 exaggerates a metal's splitting of the spins, and can make a half-metal of one that really has no such gap, or no moments.", "The calculation keeps the crystal's symmetry, so it could miss a gap that needs orbitals or charges to order, or atoms to pair.", "The remaining notes are on the crystal's structure and ground state.", "r²SCAN binds trivalent Yb too weakly, by about 0.6 eV for each Yb atom beyond its usual error, and divalent YbCl₂ by 0.4, in our tests against measurement. It also puts Yb's filled 4f levels too high, which narrows the gap of a compound of divalent Yb or closes it.", "r²SCAN+U can choose the wrong magnetic order, or give one to a crystal that really has none."], "caution": "Some of these results are doubtful; see the notes after them.", "values": {"band_gap_eV": 0.0, "gap_of_one_spin_eV": 4.28, "sizes_of_the_largest_moments_within_atomic_spheres_μB": {"Mn": 3.05, "Yb": 0.98}}, "structure": {"cell": {"a": 5.41, "b": 5.403, "c": 12.16}, "sites": [["Sr", "2a", 0, 0, 0], ["Sr", "2a", 0, 0, 0.289], ["Sr", "2b", 0.5, 0, 0.4973], ["Yb", "2b", 0.5, 0, 0.7779], ["Mn", "2a", 0, 0, 0.6442], ["Mn", "2b", 0.5, 0, 0.1428], ["O", "2a", 0, 0, 0.4877], ["O", "2a", 0, 0, 0.8032], ["O", "2b", 0.5, 0, 0.3004], ["O", "2b", 0.5, 0, 0.9719], ["O", "8f", 0.258, 0.244, 0.6487]], "relaxed_in": "r²SCAN+U (U = 1.7 eV on Mn)", "starting_structure": "a guess, made by putting other elements into another crystal's structure, and relaxing or resizing it with learned potentials"}, "ground_state": {"method": "r²SCAN+U", "program": "dft", "energy_above_hull_meV_per_atom": 33, "band_gap_eV": 0.0, "band_gap_with_spin_orbit_eV": 0.0, "magnetic_order": "ferrimagnetic", "kind_of_order_is_decided_in_this_method": false}, "notes_on_the_results": {"notes": ["It is a half-metal in HSE06: the minority spin has a gap of 4.28 eV, with the Fermi level about 2.7 eV above the gap's lower edge.", "In r²SCAN+U it is a half-metal too.", "The remaining notes are on the crystal's structure and ground state.", "The magnetic order is undecided, since the states that were compared may fill their orbitals differently.", "The crystal comes out as a metal with its U, which suits insulators: a U favours moments, and an order of charges or orbitals that would open a gap can be missed."], "on_the_method": {"known_error": "In our tests HSE06 and r²SCAN disagreed on which magnets are half-metals, as on Co₂MnSi and Co₂FeSi, and we have no test of one spin's gap against measurement."}}, "run_times": {"this_property": ["HSE06 single point with band energies, with its SCF unconverged, 3 runs (14 atoms, 90 k-points, bands at 11 k-points, spin-polarised): 2.2 to 4.0 min each on 16 vCPUs (Intel Xeon), summing to 8.6 min.", "PBEsol+U single point, 6 runs (14 atoms, 20 k-points, spin-polarised): 35 to 55 s each on 4 vCPUs (Intel Xeon), summing to 4.7 min.", "PBEsol+U search for the lowest filling of the orbitals (14 atoms, 20 k-points, spin-polarised, light settings): 31 s on 4 vCPUs (Intel Xeon).", "HSE06 single point with band energies (14 atoms, 90 k-points, bands at 11 k-points, spin-polarised): 68 min on 16 vCPUs (Intel Xeon).", "Together these used 21 vCPU-hours."]}}